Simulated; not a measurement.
{"formula": "Mg14MnZn", "space_group": "P-6m2", "property": "magnetic ground state among collinear orders", "method": {"name": "r²SCAN", "program": "dft", "known_error": "On metals of V to Ni other than oxides and halides in our tests, it told rightly whether a magnet has a net moment or is an antiferromagnet in 82 of 96, made strong magnets' net moments 14% too large on average, and gave moments to 13 of 22 that have no magnetic order. Its competing phases and elements may have used any of our builds. Put on one zero, their energies agreed within 0.13 meV per atom in nine of ten, but about one magnetic run in fifty ended in another state."}, "notes": ["The moments are spins alone, and a site's is that within a sphere whose radius is about 0.4 of its atom's shortest bond.", "A label such as Mg2 counts that element's sites, in the structure's order.", "Moments that are too large can reverse the polarisation's sign, as they do in iron.", "In our tests r²SCAN made most magnetic metals' net moments too large, a few by over half. A weak moment can be several times too large, and even a large one may not be real."], "caution": "Some of these results are doubtful; see the notes after them.", "values": {"magnetic_order": "ferromagnetic", "kind_of_order_is_decided_in_this_method": true, "net_moment_μB_per_formula_unit": 4.07, "magnetisation_T": 0.14, "site_moments_μB": {"Mg2": -0.05, "Mn": 4.28}, "spin_polarisation_at_fermi_level_percent": -13, "list_of_orders": [{"order": "parallel spins", "energy_meV_per_magnetic_atom": 0}, {"order": "spins opposed in none of the Mn–Mn pairs at 6.28 Å and half at 9.98 Å", "energy_meV_per_magnetic_atom": 5.0}, {"order": "spins opposed in none of the Mn–Mn pairs at 6.28 Å and all at 9.98 Å", "energy_meV_per_magnetic_atom": 21}, {"order": "spins opposed in 2/3 of the Mn–Mn pairs at 6.28 Å and none at 9.98 Å", "energy_meV_per_magnetic_atom": 35}]}, "structure": {"cell": {"a": 6.262, "c": 10.035}, "sites": [["Mg", "2g", 0, 0, 0.2486], ["Mg", "3j", 0.8323, 0.1677, 0], ["Mg", "3k", 0.8343, 0.1657, 0.5], ["Mg", "6n", 0.4958, 0.5042, 0.251], ["Mn", "1c", "1/3", "2/3", 0], ["Zn", "1d", "1/3", "2/3", 0.5]], "relaxed_in": "r²SCAN", "starting_structure": "a calculated one from the Alexandria database"}, "ground_state": {"method": "r²SCAN", "program": "dft", "energy_above_hull_meV_per_atom": 42}, "notes_on_the_results": {"notes": ["By their coarse meshes of k-points, the list's energies can be several meV off.", "The polarisation is averaged over about 0.1 eV, and is negative since it favours the minority spin.", "This is the lowest state found from five collinear starts. The list's distances and energies, per Mn, are from rougher runs with fewer k-points, on the structure relaxed from parallel spins. With the two compared states relaxed and with the full k-points, the best other state lies 19.5 meV per Mn higher. The list leaves out further states, from +51 up."]}}